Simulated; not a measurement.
{"formula": "CaCuP", "space_group": "P6_3/mmc", "property": "point defect", "of": {"defect": "Si on P's site"}, "method": {"name": "r²SCAN supercell at one k-point, searched from several starting structures in PBEsol, corrected for its size, and set against HSE06's band edges", "program": "VASP 6.6.1, with our DFT code for the band edges and the permittivity, and pydefect 0.10.1 for the correction", "known_error": "Twenty-four acceptors' levels were 0.26 eV from measured ones on average, and mostly too deep; formation energies were 0.5 eV off for Schottky and Frenkel pairs, nearly all in halides, and a like calculation of neutral oxygen vacancies was 0.8 eV off; those tests had no host whose gap r²SCAN closes."}, "notes": ["Charges from +1 to −1 were calculated, in a supercell of 48 atoms whose images lie 10.5 Å apart. There, at one mean-value k-point, away from Γ, VASP relaxed six defect structures with PBEsol, and then, with r²SCAN, the best at each charge that the defect held. A relaxation stops, often at its first step in the second functional, once it is predicted to gain under 4 meV more in the first or 8 meV in the second, and that gain is counted. One that runs out of steps may have up to 50 meV left. The size correction (after Kumagai and Oba) uses a static permittivity of 16.1 to 19.3 by axis, from our DFT code's perturbation theory with r²SCAN. That functional gives this crystal next to no gap, so the permittivity is a rough one, from a coarse k-mesh that avoids the points of high symmetry, and with the response to a field in HSE06.", "Only the nearest neighbours are listed, so longer bonds may be left out."], "caution": "Some of these results are doubtful; see the notes after them.", "values": {"host_band_gap_eV": 0.41, "stable_charges": [0, -1], "further_charges_may_be_stable": true, "transition_levels": [{"charges": "0/-1", "above_valence_band_eV": null, "below_conduction_band_eV": null}], "formation_energy_with_fermi_level_at_valence_band_top_eV": {"0": null, "-1": 0.12}, "formation_energy_with_fermi_level_in_mid_gap_eV": -0.09, "growth_for_these_energies": {"favours_the_defect": "most", "chemical_potentials_from_elements_at_0_K_eV": {"Si": -0.71, "P": -2.27}, "in_equilibrium_with": ["solid Ca₃P₂ from OQMD", "solid CaCu₄Si from our own calculations", "solid CaCu₂Si₂ from the Materials Project"]}}, "structure": {"cell": {"a": 4.01, "c": 7.895}, "sites": [["Ca", "2a", 0, 0, 0], ["Cu", "2c", "1/3", "2/3", 0.25], ["P", "2d", "1/3", "2/3", 0.75]], "relaxed_in": "r²SCAN", "starting_structure": "a calculated one from the Materials Project"}, "ground_state": {"method": "r²SCAN", "program": "our DFT code", "energy_above_hull_meV_per_atom": 0, "magnetic_order": "none"}, "notes_on_the_results": {"notes": ["Aligned by the mean electrostatic potential, HSE06's valence-band top lies 0.32 eV below r²SCAN's, and its conduction-band bottom 0.12 eV above r²SCAN's, whose bands overlap by 0.03 eV with the supercell's settings. Since its bands meet or nearly do, r²SCAN's edges needn't be the same states as HSE06's, so whatever rests on them is rough. Unless it is said below, a deep level stays put while those edges move, so its depth changes by that edge's shift.", "The level (0/−1) isn't settled: at a charge of 0, not every starting structure settled in the search for a distortion that traps its hole. It isn't known whether the defect can turn positive.", "At a charge of −1, it has 3 Cu at 2.34 Å and 6 Ca at 3.03 Å, where P had 3 Cu at 2.32 Å and 6 Ca at 3.04 Å.", "These further numbers aren't settled. By r²SCAN's own states, at 0 and −1, (0/−1) lies 0.36 eV inside the valence band. A carrier in a wide orbital is counted from its band edge there, and moves with it from r²SCAN to HSE06. The energy of so spread a hole depends on the cell. At its one k-point, the perfect crystal's highest filled level lies 0.62 eV below the valence-band top.", "These numbers aren't settled, and are only for information. With the Fermi level at the valence-band top, the formation energy came out at 0.11 eV or less at a charge of 0. A bound isn't a run's energy, but that of the next charge with a weakly bound carrier added.", "With the Fermi level less than 0.29 eV below the conduction-band bottom its energy is below zero, so it would form until it had pushed the Fermi level back.", "The remaining notes are on the crystal's structure and ground state.", "The ground state's bands, in r²SCAN, touch or overlap only slightly, and that functional can close a real gap."]}, "run_times": {"this_property": ["Our DFT code, r²SCAN single point (6 atoms, 108 k-points): 5 s on 4 vCPUs (AMD EPYC).", "Our DFT code, HSE06 single point with band energies (6 atoms, 196 k-points, bands at 2 k-points): 32 s on 16 vCPUs (AMD EPYC).", "Our DFT code, r²SCAN single point with band energies (6 atoms, 196 k-points, bands at 4 k-points): 7 s on 4 vCPUs (AMD EPYC).", "Our DFT code, r²SCAN DFPT permittivity and Born charges with their ground state (6 atoms, 108 k-points): 2.4 min on 4 vCPUs (AMD EPYC).", "Our DFT code, HSE06 DFPT permittivity and Born charges with their ground state (6 atoms, 108 k-points): 12 min on 16 vCPUs (AMD EPYC).", "Our DFT code, r²SCAN DFPT Γ-point phonons with their ground state (6 atoms, 108 k-points): 7.9 min on 4 vCPUs (AMD EPYC).", "pydefect, finite-size charge corrections, 5 runs: 2 to 3 s each on 4 vCPUs (AMD EPYC), summing to 12 s.", "Its runs, timed or not, include those on the perfect crystal, and any on an element, but not those behind its hull of competing phases."]}}